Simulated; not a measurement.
{"formula": "GaPSe4", "space_group": "P2_1/c", "property": "relaxed structure and formation energy", "method": {"name": "r²SCAN+rVV10", "program": "dft", "known_error": "On layered crystals in our tests, it missed measured formation enthalpies by 0.08 eV per atom and volumes by 1.9% on average. Its competing phases and elements may have used any of our builds. Put on one zero, their energies agreed within 0.13 meV per atom in nine of ten, but about one magnetic run in fifty ended in another state."}, "notes": ["The hull is built from a list of measured and predicted phases of these elements, in the same method. Most of those were relaxed by a learned potential and then loosely by DFT, which in a few left the potential's cell as it was.", "A label such as Se1 counts that element's sites, in the structure's order.", "Our list of phases has no other structure of this formula, so none was compared.", "The gap in r²SCAN+rVV10 is typically 20 to 30% too narrow, by our tests."], "structure": {"cell": {"a": 8.128, "b": 8.202, "c": 12.417, "beta": 129.97}, "sites": [["Ga", "4e", 0.1252, 0.0335, 0.3793], ["P", "4e", 0.1438, 0.2438, 0.644], ["Se", "4e", 0.2126, 0.7317, 0.9899], ["Se", "4e", 0.2516, 0.2232, 0.0197], ["Se", "4e", 0.2572, 0.0184, 0.7731], ["Se", "4e", 0.2896, 0.0307, 0.2727]], "relaxed_in": "r²SCAN+rVV10", "before_relaxation": {"source": "a guess, made by putting other elements into another crystal's structure, and relaxing or resizing it with learned potentials", "space_group": "P2_1/c", "cell": {"a": 8.845, "b": 8.451, "c": 12.523, "beta": 131.94}, "sites": [["Ga", "4e", 0.1115, 0.0404, 0.3795], ["P", "4e", 0.1358, 0.2346, 0.6506], ["Se", "4e", 0.2001, 0.7198, 0.9888], ["Se", "4e", 0.2347, 0.2289, 0.0293], ["Se", "4e", 0.2485, 0.0147, 0.7812], ["Se", "4e", 0.2753, 0.0477, 0.2843]]}}, "values": {"formation_energy_eV_per_atom": -0.347, "energy_above_hull_meV_per_atom": 0, "cohesive_energy_eV_per_atom": 3.24, "band_gap_eV": 1.55, "gap_is_direct": false, "least_direct_gap_eV": 1.57, "density_g_per_cm3": 4.36, "volume_Å3_per_atom": 26.43, "magnetic_order": "none", "dimensions_of_bonding": 2, "is_polar": false, "nearest_neighbours_Å": {"P–Se": 2.22, "Ga–Se": 2.4}, "neighbours": {"Ga": "4 Se (1 at 2.40, 1 at 2.41 and 2 at 2.42 Å) [GaSe₄ tetrahedron, angles 93 to 120°]", "P": "4 Se (2 at 2.22 and 2 at 2.23 Å)", "Se1": "1 P at 2.23 Å and 1 Ga at 2.42 Å (P–Se–Ga 81°)", "Se2": "1 P at 2.23 Å and 1 Ga at 2.40 Å (P–Se–Ga 103°)", "Se3": "1 P at 2.22 Å and 1 Ga at 2.42 Å (P–Se–Ga 82°)", "Se4": "1 P at 2.22 Å and 1 Ga at 2.41 Å (P–Se–Ga 99°)"}, "lowest_mixture_of_other_formulas": [{"formula": "Ga2Se3", "space_group": "Cc", "share_of_atoms": 0.417, "formation_energy_eV_per_atom": -0.694, "structure_is_from": "the Materials Project"}, {"formula": "P2Se7", "space_group": "P-1", "share_of_atoms": 0.375, "formation_energy_eV_per_atom": -0.041, "structure_is_by_analogy": true}, {"formula": "P2Se3", "space_group": "P2_1/c", "share_of_atoms": 0.208, "formation_energy_eV_per_atom": -0.069, "structure_is_by_analogy": true}], "energy_above_that_mixture_meV_per_atom": -28}, "notes_on_the_results": {"notes": ["DFT reaches this structure both by itself and after a learned potential has taken the relaxation's first steps. No distortion of lower symmetry was looked for, except any that an order of spins or orbitals brings, so the crystal may be unstable against one.", "Through its 4 Se, Ga shares an edge with 1 P, and corners with 2 P. Through its 4 Se, P shares an edge with 1 Ga, and corners with 2 Ga.", "The strongest bonds, judged by their lengths, form layers, and the shortest contact between those is Se–Se at 3.53 Å.", "The formation energy is relative to α-Ga, black P (measured enthalpies usually start from red P or else from white P, which lies higher) and trigonal Se.", "No moments survive from a start with parallel spins.", "The band gap is indirect, from Γ to a point near k = (0, 0, 0.17). At their nearest, the two edges' k-points lie 0.11 Å⁻¹ apart. The least direct gap lies at Γ. Here k is in the reciprocal axes of the conventional cell."]}, "run_times": {"relaxation_and_ground_state": ["The learned potential PET-MAD, first guess at the structure, which DFT may not use (24 atoms): 13 s on 4 vCPUs (Intel Xeon).", "r²SCAN+rVV10 single point, 2 runs (24 atoms, 3×3×3 k-mesh, spin-polarised): 14 to 17 s each on 16 vCPUs (AMD EPYC).", "r²SCAN+rVV10 relaxation, 4 runs (24 atoms): from 13 s (12 k-points, 4 steps) to 29 s (3×3×3 k-mesh, 9 steps) on 16 vCPUs (AMD EPYC), summing to 81 s.", "r²SCAN+rVV10 single point with band energies, 2 runs (24 atoms, 3×3×3 k-mesh): 15 s (bands at 16 k-points) and 30 s (bands at 68 k-points) on 16 vCPUs (AMD EPYC).", "Together these used 43 vCPU-minutes."]}}